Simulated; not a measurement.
{"formula": "Sr6Ru3O14", "space_group": "P3", "property": "refractive index and optical absorption", "method": {"name": "r²SCAN by independent particles, moved to HSE06's gap, without excitons, local fields, phonons or spin–orbit coupling", "program": "dft"}, "notes": ["Coordinates of k are in the reciprocal axes of the conventional cell.", "The remaining notes are on the crystal's structure and ground state.", "r²SCAN can choose the wrong magnetic order, or give one to a crystal that really has none."], "caution": "Some of these results are doubtful; see the notes after them.", "values": {"refractive_index_at_589_nm": null, "onset_of_direct_absorption_at_1_per_μm_eV": null}, "structure": {"cell": {"a": 8.83, "c": 5.289}, "sites": [["Sr", "3d", 0.0058, 0.4467, 0], ["Sr", "3d", 0.2982, 0.2111, 0.4626], ["Ru", "1a", 0, 0, 0.0145], ["Ru", "1b", "1/3", "2/3", 0.5598], ["Ru", "1c", "2/3", "1/3", 0.6524], ["O", "1a", 0, 0, 0.6785], ["O", "1b", "1/3", "2/3", 0.224], ["O", "3d", 0.0636, 0.2077, 0.1753], ["O", "3d", 0.2004, 0.743, 0.7002], ["O", "3d", 0.4549, 0.2598, 0.8645], ["O", "3d", 0.5258, 0.1204, 0.4465]], "relaxed_in": "r²SCAN", "starting_structure": "a calculated one from the Alexandria database"}, "ground_state": {"method": "r²SCAN", "program": "dft", "energy_above_hull_meV_per_atom": 99, "magnetic_order": "ferrimagnetic", "kind_of_order_is_decided_in_this_method": false}, "notes_on_the_results": {"notes": ["The unshifted direct gap is under 0.15 eV. The dipoles grow as one over that gap, and a shift doesn't shrink them, so the absorption near the edge can be far too high. So none of the figures in these notes is given as a value.", "Optical spectrum by independent particles, in the DFT code with r²SCAN, without excitons, local fields, phonons or spin–orbit coupling. Every transition is moved up by 1.06 eV, which makes the least direct gap 1.21 eV, as in HSE06. The band gap in HSE06 is 1.14 eV, and without phonons nothing is absorbed between the two.", "The transition across r²SCAN's least direct gap, at a point near k = (0.47, −0.29, 0.47), is forbidden or nearly so: its Kane energy 2|p|²/m is under 0.01 eV. No transition at that point up to 3.0 eV higher has a mean Kane energy of 1 eV. But absorption is strong just above that gap, from transitions at other k-points, so this one doesn't describe the edge, which is given no Kane energy.", "Averaged over polarisations, absorption reaches 1 per μm (10⁴ cm⁻¹) at 1.21 eV, which is 0.07 eV above the band gap of 1.14 eV, and 10 per μm at 1.21 eV. At 589 nm (2.10 eV) it is 0.66 per μm.", "Up to 8 eV, the mean ε₂ has peaks of 1.7 at 1.9 eV, 3.1 at 4.7 eV and 5.6 at 6.4 eV.", "With the ions held, the mean permittivity is 5.25 in the static limit, for a long-wave index of 2.29 and a birefringence of 0.182. At 589 nm the mean refractive index is 1.95 (1.83 across c and 2.16 along c), with a birefringence of 0.387. That photon's energy lies above the direct gap, so the index there is the real part of a complex one, and can change fast with the wavelength. The mean index doesn't rise from 656 nm to 486, where it is 2.35 and 2.16, so it has no Abbe number.", "Sunlight (AM1.5G) offers 43.1 mA/cm² above the band gap of 1.14 eV, of which a film 500 nm thick on a mirror, with no reflection at its front, absorbs 24.5 by direct transitions. With only the radiative loss of a perfect absorber with that gap, the film's efficiency would be 18.7%.", "The shift exceeds the gap that it corrects, so the strength of the absorption near the edge is uncertain. In a magnet one shift for all transitions is crude, and those within an ion's own shell, which colour many such crystals, are missing. Its magnetic order, with its orbitals, has less symmetry than the given structure, and so adds to any difference between polarisations. Domains, or warmth, would average that part out.", "The order of its spins splits polarisations that the given structure makes alike, so the spread of the onsets is unsure, and the birefringence may owe something to that order.", "HSE06 can hold up moments and open a false gap in a compound of a 4d or 5d metal that is really a metal, as many ruthenates and molybdates are.", "The remaining notes are on the crystal's structure and ground state.", "The magnetic order is undecided, since the lowest states are too close to rank with confidence.", "A distortion to a lower symmetry strains the crystal by up to 0.4% and shifts atoms by up to 0.08 Å, which is averaged out in the structure that is given.", "Without a U, the gap in r²SCAN of a compound with moments on an open d shell can be several times too narrow.", "The ground state leaves out spin–orbit coupling, which is strong on Ru, and can change or remove the moments, and with them the order and any gap."], "on_the_method": {"known_error": "Our tests don't cover a spectrum that fails its checks."}}, "run_times": {"this_property": ["HSE06 single point with band energies (23 atoms, 24 k-points, bands at 2 k-points, spin-polarised): 2.1 min on 16 vCPUs (AMD EPYC).", "r²SCAN single point with independent-particle optics, 2 runs (23 atoms, 288 k-points, spin-polarised): 6.6 min (1 k-point for the optics, 72 empty bands) and 94 min (119 empty bands) on 16 vCPUs (AMD EPYC).", "Together these used 27 vCPU-hours."]}}